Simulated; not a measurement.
{"formula": "La2Zn2In", "space_group": "Cmmm", "property": "a calculation that gave no result", "of": {"calculation": "magnetocrystalline anisotropy", "settings": {"functional": "r2SCAN", "self-consistent": false}}, "method": {"name": "magnetocrystalline anisotropy, for the crystal as relaxed in r²SCAN", "program": "dft"}, "caution": "The crystal's structure or ground state is in some doubt; see the notes after the results.", "structure": {"cell": {"a": 4.593, "b": 14.288, "c": 3.946}, "sites": [["La", "4i", 0, 0.1225, 0], ["Zn", "4j", 0, 0.2966, 0.5], ["In", "2c", 0.5, 0, 0.5]], "relaxed_in": "r²SCAN", "starting_structure": "a calculated one from the Alexandria database"}, "ground_state": {"method": "r²SCAN", "program": "dft", "energy_above_hull_meV_per_atom": 22, "magnetic_order": "ferromagnetic", "kind_of_order_is_decided_in_this_method": false}, "notes_on_the_results": {"notes": ["The anisotropy is not settled, since the spins' response to spin–orbit coupling could not be solved.", "The remaining notes are on the crystal's structure and ground state.", "The magnetic order is undecided, since the lowest states are too close to rank with confidence. DFT often gives a metal weak moments that the real one lacks, so this one's may not be real."]}, "run_times": {"this_calculation": ["r²SCAN single point with force-theorem magnetic anisotropy, stopped by an error (5 atoms, 288 k-points, spin-polarised): 21 s on 16 vCPUs (AMD EPYC)."]}}